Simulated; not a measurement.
{"formula": "CaSnCl6", "space_group": "C2/m", "property": "Mössbauer parameters", "of": {"nucleus": "119Sn"}, "method": {"name": "r²SCAN+rVV10", "program": "dft", "known_error": "In our tests its isomer shifts missed 27 measured ones by 0.12 mm/s on average, and its splittings were typically a quarter off, and too large for tin(II)."}, "notes": ["The parameters are for atoms at rest. Velocities are for the γ ray of 23.87 keV. The splitting has the sign of eQVzz, for the excited level's tabulated quadrupole moment Q of −132 mb (Stone, IAEA, INDC(NDS)-0833, 2021).", "The isomer shift is against CaSnO₃ or SnO₂, from the density at the nucleus by a straight line that is fitted to the measured shifts of 27 sites. How well it ranks similar crystals hasn't been tested.", "Spin–orbit coupling is left out, which can move the gradients at and beside Sn. In our tests it moved some heavy elements' by next to nothing, and Bi's in Bi₂Se₃ by over half.", "The remaining notes are on the crystal's structure and ground state.", "The gap of a halide in r²SCAN+rVV10 is typically 25 to 35% too narrow, by our tests."], "structure": {"cell": {"a": 6.5, "b": 10.796, "c": 6.391, "beta": 106.38}, "sites": [["Ca", "2a", 0, 0, 0], ["Sn", "2d", 0, 0.5, 0.5], ["Cl", "4i", 0.2507, 0, 0.7248], ["Cl", "8j", 0.2147, 0.3399, 0.7339]], "relaxed_in": "r²SCAN+rVV10", "starting_structure": "a calculated one from the Alexandria database"}, "values": {"sites": {"Sn": {"isomer_shift_mm_per_s": 0.64, "quadrupole_splitting_mm_per_s": -0.28, "Vzz_1e21_V_per_m2": 3.3, "asymmetry": 0.27, "Vzz_axis": "towards a neighbouring Cl"}}}, "ground_state": {"method": "r²SCAN+rVV10", "program": "dft", "energy_above_hull_meV_per_atom": 20, "magnetic_order": "none"}, "notes_on_the_results": {"notes": ["By Löwdin's projections, Sn's valence shell holds 1.04 s and 1.75 p electrons, of which the p orbital along the axis of Vzz holds 0.57 electrons, and the two across it 0.59 each on average. These counts move charge from anions to cations, so they compare only between sites with like neighbours, and to about 0.03 electron. In our tests an imbalance of under 0.2 electron followed the gradient poorly. In a few test crystals an s electron was worth about +3.6 mm/s of shift, and a p electron −0.4."]}, "run_times": {"this_property": ["r²SCAN+rVV10 single point with electric field gradients (8 atoms, 192 k-points): 19 s on 4 vCPUs (Intel Xeon).", "r²SCAN+rVV10 single point (8 atoms, 192 k-points): 41 s on 4 vCPUs (Intel Xeon).", "Together these used 4.0 vCPU-minutes."]}}